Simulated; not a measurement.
{"formula": "Ba3V2O8", "space_group": "R-3m", "property": "a calculation that gave no result", "of": {"calculation": "a search for hops in a learned potential", "settings": {"ion": "O", "by": "interstitial"}}, "method": {"name": "a search for hops in a learned potential, for the crystal as relaxed in r²SCAN", "program": "UPET 0.3.1, and the DFT code"}, "notes": ["The remaining notes are on the crystal's structure and ground state.", "In our tests on thirteen oxides of pentavalent V, the gap in r²SCAN was from 13% narrower than the measured one to 30% wider, and more often wider."], "structure": {"cell": {"a": 5.79, "c": 21.345}, "sites": [["Ba", "3a", 0, 0, 0], ["Ba", "6c", 0, 0, 0.2051], ["V", "6c", 0, 0, 0.4072], ["O", "6c", 0, 0, 0.3277], ["O", "18h", 0.161, 0.839, 0.5657]], "relaxed_in": "r²SCAN", "starting_structure": "a measured one from the Crystallography Open Database"}, "ground_state": {"method": "r²SCAN", "program": "dft", "energy_above_hull_meV_per_atom": 0, "magnetic_order": "none"}, "notes_on_the_results": {"notes": ["No barrier is given for interstitial O, since the search in the learned potential failed to reach the saddle of a hop that may decide the barrier, and a second search, in PET-OMat, gave no sound path either. So DFT had no sound path to calculate. The search ran in the learned potential PET-MAD, in a supercell of 52 atoms that repeats every 9.8 Å, with the crystal's lattice held. The interstitial and its saddles were then relaxed again in a cell of 312 atoms (15.7 Å), whose energies are given. The potential has no notion of charge. The interstitial can rest in several forms. Form A is at (0.08, 0.16, 0.33), with 1 V at 1.98 Å and 1 O at 1.47 Å. Form B, which is 0.32 eV higher, is at (0.04, 0.35, 0.06), with 1 V at 1.93 Å and 1 O at 1.47 Å. Form C, which is 0.45 eV higher, is at (0.32, 0.16, 0.39), with 1 V at 1.83 Å and 1 O at 1.46 Å. Energies are counted from the interstitial's lowest form. The interstitial's lowest hops are one from form A to form A, in which 2 atoms move together, by 0.82 and 0.82 Å, with its saddle at 0.03 eV; one from form A to form A, in which 2 atoms move together, by 2.54 and 2.54 Å, at 0.94 eV in the smaller cell; one from form B to form B, in which 2 atoms move together, by 2.38 and 2.24 Å, at 1.86 eV in the smaller cell; one from form B to form B, in which 2 atoms move together, by 3.60 and 1.21 Å, at 1.86 eV in the smaller cell. A saddle that is given only for the smaller cell couldn't be followed into the larger. Of 40 candidate hops, 4 were followed to a saddle. As the potential relaxes them, without DFT, the hops that it followed to a saddle cross the crystal in the ab plane at 0.94 eV, which is at best an upper limit. That figure doesn't count as a value. Halfway along, and roughly relaxed by the potential in the smaller cell, 2 hops whose saddles weren't reached lie at 0.15 eV (though its saddle is probably over 0.32) and 0.17 eV (though its saddle is probably over 0.32). The search broke down there, so that is no result. Every barrier, place, length and energy here, but the perfect crystal's, comes from structures that the learned potential relaxed and DFT didn't. Fixed settings of the search for hops, unless a run says otherwise: BFGS relaxes the defect's forms to 0.015 eV/Å or for 150 steps, whichever comes first. A band starts with 5 to 9 images between its ends, and has springs of 1 eV/Å² and the improved tangent. FIRE moves it to 0.3 eV/Å or for 25 steps, and then, with its top image climbing and looser limits for the others, to 0.04 eV/Å or for 80 steps. A band that passes a resting place is split there. A top image that hasn't settled is then moved on its own, by BFGS. A hop is given up if its ends relax to other places, if over 0.12 eV/Å is left on its top image, or if an atom jumps over 2.2 Å between images. In a larger cell BFGS relaxes each form and saddle to 0.01 eV/Å or for 110 steps, with a saddle kept from moving along its band. Any band still running 120 minutes into the search is stopped, and so is any relaxation at 180 minutes. Within one search, any second potential only recalculates the energies, with no atom moved, and its figures aren't given here.", "In hindsight, the atoms don't move in step in the hops whose moves are 2.54 and 2.54 Å; and 2.38 and 2.24 Å, though they're said to move together. At the top of each path, at least one of them has under a third of the fastest one's pace, for the length of its move."]}, "run_times": {"this_calculation": ["The learned potential PET-MAD, relaxations and nudged elastic bands for an interstitial's hops (53 atoms, at least 4 paths, minima and saddles relaxed again with 313 atoms): 35 min on 16 vCPUs (Intel Xeon).", "The learned potential PET-OMat, relaxations and nudged elastic bands for an interstitial's hops (53 atoms, at least 12 paths, minima and saddles relaxed again with 313 atoms): 38 min on 16 vCPUs (Intel Xeon).", "Together these used 19 vCPU-hours."]}}